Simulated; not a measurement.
{"fragment": "SiHCl3", "formula": "SiHCl3", "covered_by": "I*, 8 in the cell, or 5.9 a nm²", "face": "C54-TiSi₂(111)", "about": "Part of a network of reactions for the thermal atomic layer deposition of TiSi2 on itself. The slab was cut from the crystal at rev-vdW-DF2's lattice (a = 4.805, b = 8.267, c = 8.541 Å), and is 6.9 Å thick, with its lowest 42% of atoms held and Si outermost. In rev-vdW-DF2 it had the lowest surface energy of 26 endings of 9 low-index faces that aren't polar, each in its smallest cell, at chemical potentials midway between those of the film's equilibria with its two neighbouring solids. In rev-vdW-DF2's tests of this slab with Cl, CO and an adatom, a finer k-mesh than the energies' moved an energy of adsorption by up to 0.01 eV (1.1%), a wider cell (where the site was the same) by 0.006 eV (0.5%), and more held layers by 0.04 eV (3.5%), where the percentages are of those energies' mean size. The film is taken to be this form of the crystal, though it may grow in another, or be amorphous.", "method": "Plane-wave PAW DFT in our DFT code. rev-vdW-DF2 made the structures and vibrations, from starts that learned potentials proposed, and r²SCAN+rVV10, optB88-vdW and RPBE are single points on those structures. optB88-vdW is close kin to rev-vdW-DF2, so their agreement shows little. RPBE has no dispersion, so it binds large fragments too weakly, to the slab and to each other. A star marks what is adsorbed. Energies are electronic, with no zero-point energy unless they say so. PET-MAD ran with D3 dispersion. The slab is Ti24Si48, with its lowest 30 atoms held, in a cell of 1.36 nm² by 25 Å, with a dipole correction. Its k-mesh is 2×2 shifted for structures and 3×3 for energies, which are extrapolated from a Gaussian smearing of 0.2 eV. Each energy had a search for lower electronic states. rev-vdW-DF2's also tested for a magnet, and the other methods have spin only where it found one. In a bond or a structure the slab's atoms are marked (s) and the layer's (l), and z is from the slab's highest atom under the layer alone. Atoms count as bonded within 1.22 times the sum of their covalent radii plus 0.1 Å, and hollows of different stacking aren't told apart. Wavenumbers are with the slab held still, so by the reduced mass the stretch of a bond to one of its atoms is too low, by up to about half where that atom is much the lighter. The layer is held still too, so the stretch of a heavy atom's bond to one of its light atoms can be several times too low. The layer's copies are spectators, and whatever the equation names is added to them. Every structure has that same count, which stay whole on the slab but are arranged anew, and its energy is taken against the layer alone, as its own search arranged it, which needn't be the lowest way. What is added can squeeze the spectators into the rest of a small cell, which can cost more than on a wide face at this coverage. Only a metal atom that is added, bare or in a complex, may bond to spectators, and not if one of its ligands is their like. Any other bond to one counts as another species, and so as another step. Whether such a layer would form, or last at a process's temperature, isn't tested here.", "the_layer_alone_in_rev-vdW-DF2": {"copies_by_their_bonds": {"I to 1 Si and 1 Ti": 6, "I to 1 Si": 2}}, "known_errors": ["Against 9 binding energies of H, O and small molecules on Ru, Rh and Ir, derived from measurements, the mean absolute error was 0.33 eV (29% of the mean size) in rev-vdW-DF2, 0.49 (43%) in r²SCAN+rVV10, 0.33 (29%) in optB88-vdW and 0.29 (25%) in RPBE. In rev-vdW-DF2, all of them were too strong. RPBE's error is mostly that of NH₃ and two alkanes, which it binds too weakly or not at all. In rev-vdW-DF2, 7 differences between them of over 0.2 eV (0.61 on average) were 25% off, and 100% had the right sign. So rev-vdW-DF2 missed our pass mark (0.2 eV and 25%, with differences under 50% off and 85% right in sign). Trends between faces are barely tested. No measured case had a halogen, a precursor or a large ligand, or was on Mo or a compound.", "That check is of clean faces. Among spectators only two values were checked, water's binding among O on Ru and CO's barrier to burning among O on Rh (with 0.44 of a layer, against the measured 0.5), and the mean absolute error was 0.18 eV (20% of the mean size) in rev-vdW-DF2, 0.33 (37%) in r²SCAN+rVV10, 0.18 (21%) in optB88-vdW and 0.27 (30%) in RPBE. These are too few for a pass.", "A lower arrangement may exist. A fragment that is no step's reactant has seldom had such a start.", "Of 161 random states and tops on covered faces, a search twice as long from another seed found one lower by over 0.1 eV for 29 (18%), by 1.12 eV at most, and only a higher one for 25. It found one for 1 of the 2 that had none.", "In 14 random cases with no spin in the narrower cells, VASP's r²SCAN+rVV10 gave the saddles' heights over their two ends within 0.008 eV of this program's on average (1.0% of their mean size), and 0.04 eV at worst."], "search": "The learned potential PET-MAD relaxed 112 starts, and then 64 changes to the lowest. The starts brought the free molecule down onto the layer or into a hole in it, or took its poses from the clean face, so a lower form may lie behind a barrier. One more had DFT's state on the clean face, held while the spectators settled. Some were set aside, as two spectators came within bonding distance (1 start). Another learned potential relaxed the lowest again. DFT relaxed 6 of the proposed structures.", "reaction": "SiHCl3(g) → SiHCl3*", "its_energy_eV": {"covered": {"rev-vdW-DF2": -0.38, "r²SCAN+rVV10": -0.34, "optB88-vdW": -0.51, "RPBE": 0.41, "range": "0.92 eV, 224% of their mean size (0.17 eV without RPBE)", "signs": "differ, but only by RPBE's"}, "clean": {"rev-vdW-DF2": -0.37, "r²SCAN+rVV10": -0.38, "optB88-vdW": -0.48, "RPBE": 0.21}}, "rise_from_the_clean_face_eV": {"rev-vdW-DF2": -0.01, "r²SCAN+rVV10": 0.03, "optB88-vdW": -0.04, "RPBE": 0.2, "range": "0.24 eV, of values near zero (0.07 eV without RPBE)", "signs": "differ, but only by RPBE's"}, "in_rev-vdW-DF2": {"bonded": "it lies clear of the slab", "bonded_on_the_clean_face": "no bond to the slab", "bonds_to_the_slab_Å": "none, and the nearest contact is 3.47 Å", "own_bonds_Å": {"Cl1–Si2": 2.04, "Si2–H3": 1.48, "Si2–Cl4": 2.05, "Si2–Cl5": 2.05}, "bader_charge_e": -0.04, "bader_charges_e": {"Cl1": -0.73, "Si2": 2.79, "H3": -0.61, "Cl4": -0.75, "Cl5": -0.74}, "work_function_eV": {"the_layer_alone": 4.99, "with_it": 5.02}, "wavenumbers_cm-1": "13 19 25 35 39 45 165 166 235 463 556 567 756 767 2232", "to_the_nearest_spectators_Å": ["H3–I(l) 3.33", "Cl4–I(l) 3.88", "Cl4–I(l) 4.02"], "structure_Å": "Cl1 0.00 0.00 5.99; Si2 0.69 -1.05 4.37; H3 -0.11 -2.28 4.19; Cl4 0.53 0.14 2.71; Cl5 2.66 -1.53 4.66; I(l) -2.37 -3.96 2.41; I(l) -0.39 3.73 1.57; I(l) -3.33 -0.02 1.61"}, "doubts": ["Some of these results are doubtful; see the notes after them."], "notes_on_the_results": {"doubts": ["SiHCl3* on the clean face has a pose 0.34 eV lower in rev-vdW-DF2 that counts as broken, though its Si–H distance is only 2.05 Å, so its energy depends on where a bond is taken to end.", "In rev-vdW-DF2 3 of 5 starts of SiHCl3* on the clean face didn't stay as they were. The lowest of those became SiCl3* + H*, 0.34 eV below the given state, which may be short-lived."]}, "run_times": ["a search for a fragment's layers with the learned potential PET-MAD (90 atoms): 1,979 s on 16 vCPUs (AMD EPYC).", "anneals by molecular dynamics, and relaxations with a learned potential, and not DFT (80 atoms): 102 s on one shared H100.", "relaxations with a learned potential, and not DFT, 2 runs (80 to 85 atoms): 1 s each on one shared H100.", "rev-vdW-DF2 relaxation of a slab in our DFT code, 11 runs (80 to 85 atoms): 59 to 500 s each on 16 vCPUs (AMD EPYC, Intel Xeon).", "rev-vdW-DF2 single point on a slab in our DFT code, with a search for lower electronic states, 4 runs (80 to 85 atoms): 37 to 499 s each on 16 vCPUs (AMD EPYC).", "a search for a fragment's poses with the learned potential PET-MAD (77 atoms): 491 s on 16 vCPUs (AMD EPYC).", "a search for a fragment's poses among spectators with the learned potential PET-MAD (85 atoms): 557 s on 16 vCPUs (AMD EPYC).", "a search for spectators' places around a held fragment with the learned potential PET-MAD (85 atoms): 180 s on 16 vCPUs (Intel Xeon).", "r²SCAN+rVV10 single point on a slab in our DFT code, with a search for lower electronic states, 2 runs (80 to 85 atoms): 123 to 132 s each on 16 vCPUs (AMD EPYC).", "optB88-vdW single point on a slab in our DFT code, with a search for lower electronic states, 2 runs (80 to 85 atoms): 45 to 70 s each on 16 vCPUs (AMD EPYC).", "RPBE single point on a slab in our DFT code, with a search for lower electronic states, 2 runs (80 to 85 atoms): 40 to 57 s each on 16 vCPUs (AMD EPYC, Intel Xeon).", "rev-vdW-DF2 force constants of an adsorbate by finite differences in our DFT code (85 atoms): 567 s on 16 vCPUs (AMD EPYC)."]}